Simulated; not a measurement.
{"formula": "Bi2MnF8", "space_group": "C2/m", "property": "magnetic ground state among collinear orders", "method": {"name": "r²SCAN+U (U = 1.7 eV on Mn)", "program": "dft", "known_error": "On oxides and halides with a U in our tests, it told rightly whether a magnet has a net moment or is an antiferromagnet in 158 of 184, missed measured ordered moments by 0.3 μB on average, and gave an order to 10 of 11 that really have none. Its competing phases and elements may have used one too. Put on one zero, their energies agreed within 0.13 meV per atom in nine of ten, but about one magnetic run in fifty ended in another state."}, "notes": ["The moments are spins alone, and a site's is that within a sphere whose radius is about 0.4 of its atom's shortest bond.", "The values with spin–orbit coupling rest on a further run, with no atom moved and the spins started along c. All the others leave it out.", "In our tests on five chlorides and bromides, the gap in r²SCAN with a U was up to 1.5 eV too narrow. We have tested no fluoride, whose gap may be several eV too narrow.", "With spin–orbit coupling a gap in r²SCAN+U is usually too narrow, so it needn't be nearer the real one than the gap without."], "caution": "Some of these results are doubtful; see the notes after them.", "values": {"magnetic_order": "antiferromagnetic", "kind_of_order_is_decided_in_this_method": true, "net_moment_μB_per_formula_unit": 0.0, "site_moments_μB": {"Mn": [4.35, -4.35]}, "with_spin_orbit": {"sizes_of_spin_moments_μB": {"Mn": 4.35}}, "without_it_on_the_same_k_points": {"sizes_of_spin_moments_μB": {"Mn": 4.35}}, "list_of_orders": [{"order": "the ground state's order (spins opposed in all of the Mn–Mn pairs at 3.93 Å, all at 5.35 Å and half at 7.14 Å)", "energy_meV_per_magnetic_atom": -2.0}, {"order": "spins opposed in all of the Mn–Mn pairs at 3.93 Å, none at 5.35 Å and half at 7.14 Å", "energy_meV_per_magnetic_atom": -1.9}, {"order": "spins opposed in none of the Mn–Mn pairs at 3.93 Å, all at 5.35 Å and all at 7.14 Å", "energy_meV_per_magnetic_atom": -0.3}, {"order": "spins opposed in none of the Mn–Mn pairs at 3.93 Å, all at 5.35 Å and none at 7.14 Å", "energy_meV_per_magnetic_atom": -0.2}, {"order": "parallel spins", "energy_meV_per_magnetic_atom": 0}]}, "structure": {"cell": {"a": 13.727, "b": 3.931, "c": 5.352, "beta": 110.99}, "sites": [["Bi", "4i", 0.3364, 0, 0.3347], ["Mn", "2a", 0, 0, 0], ["F", "4i", 0.0939, 0, 0.4262], ["F", "4i", 0.1579, 0, 0.9565], ["F", "4i", 0.2879, 0, 0.6938], ["F", "4i", 0.4844, 0, 0.2219]], "relaxed_in": "r²SCAN+U (U = 1.7 eV on Mn)", "starting_structure": "a calculated one from the Alexandria database"}, "ground_state": {"method": "r²SCAN+U", "program": "dft", "energy_above_hull_meV_per_atom": 44}, "notes_on_the_results": {"notes": ["By their coarse meshes of k-points, the list's energies can be several meV off.", "Spins are opposed in all of the Mn–Mn pairs at 3.93 Å and in all at 5.35 Å. The spins form alternating (1 1 −1) layers, 3.2 Å apart.", "This is the lowest state found from ten collinear starts. The list's distances and energies, per Mn, are from rougher runs with fewer k-points, on the structure relaxed from parallel spins. With the full k-points, and relaxed only where that promised a gain, this state lies 2.0 meV per Mn below parallel spins. Relaxing this order promised next to no gain, so its structure is the one to which the parallel start relaxed. The list leaves out further states, from −0.1 up."]}}